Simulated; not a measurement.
{"formula": "CuInTeS", "space_group": "Cc", "property": "surface energy and band edges", "of": {"face": "(0 1 0)", "termination": "InTe, with S at 0.24 Å beneath it as cut"}, "method": {"name": "r²SCAN+rVV10 on a slab, with HSE06 for the band edges that are marked so", "program": "dft", "known_error": "In our tests on ten faces, ionisation energies were on average 0.4 eV off in HSE06 and 0.8 in r²SCAN, and up to 1.1 and 1.7 too low (MgO), and seven faces' affinities 0.3 and 0.4 eV off on average, and up to 0.9 and 1.2; the surface energy is untested."}, "notes": ["The cut breaks 4.1 Cu–Te (2.60 Å) and 4.1 In–S (2.52 Å) bonds per nm², for the two new faces together.", "The slab is bare and stoichiometric. A learned potential (PET-OMat) chose its cut and starting positions, from which r²SCAN+rVV10 relaxed it, with its middle held. A reconstruction may have been missed.", "The values leave out spin–orbit coupling.", "The remaining notes are on the crystal's structure and ground state.", "r²SCAN+rVV10 puts Cu's and Ag's filled d levels too high, so such a compound's gap is typically 0.6 to 1.1 eV too narrow, and can close."], "values": {"surface_energy_J_per_m2": 0.53, "ionisation_energy_eV": 4.95, "electron_affinity_eV": 4.47, "ionisation_energy_hse06_eV": 5.37, "electron_affinity_hse06_eV": 4.28, "gap_at_face_eV": 0.47, "tensile_surface_stress_averaged_over_directions_N_per_m": 0.3, "outer_atoms_move_out_from_slab_middle_A": {"In": -0.57, "Te": 0.11}}, "structure": {"cell": {"a": 8.259, "b": 8.261, "c": 7.165, "beta": 125.06}, "sites": [["Cu", "4a", 0, 0.0969, 0], ["In", "4a", 0.0433, 0.3608, 0.5004], ["Te", "4a", 0.379, 0.1437, 0.2488], ["S", "4a", 0.4136, 0.3882, 0.7514]], "relaxed_in": "r²SCAN+rVV10", "starting_structure": "a calculated one from the Open Quantum Materials Database", "slab": {"atoms": 40, "thickness_A": 20.7, "surface_cell": {"a": 7.16, "b": 7.18, "gamma": 109.7}}}, "ground_state": {"method": "r²SCAN+rVV10", "program": "dft", "energy_above_hull_meV_per_atom": 23, "magnetic_order": "none"}, "notes_on_the_results": {"notes": ["Another cut of this face gives 0.54 J/m²."]}, "run_times": {"this_property": ["The learned potential PET-OMat, first guess at the structure, which DFT may not use (8 atoms): 8 s on 4 vCPUs (Intel Xeon).", "The learned potential PET-OMat, screening and relaxations of candidate slabs, 3 runs (at most 128 atoms): from 41 s (1 face) to 3.8 min (14 faces) on 16 vCPUs, summing to 5.7 min.", "r²SCAN+rVV10 single point, 16 runs: from 16 s (24 atoms, 9 k-points, cell with vacuum) to 4.9 min (64 atoms, 40 k-points, cell with vacuum) on 16 vCPUs (AMD EPYC), summing to 16 min.", "r²SCAN+rVV10 single point, 5 runs: from 23 s (8 atoms, 140 k-points) to 60 s (24 atoms, 9 k-points, cell with vacuum) on 4 vCPUs (AMD EPYC), summing to 3.2 min.", "r²SCAN+rVV10 relaxation in a fixed cell, 8 runs (16 k-points, cell with vacuum): from 45 s (24 atoms, 6 steps) to 1.8 min (40 atoms, 5 steps) on 16 vCPUs (AMD EPYC), summing to 9.2 min.", "r²SCAN+rVV10 single point with band energies, 4 runs (cell with vacuum): from 82 s (32 atoms, 20 k-points, bands at 29 k-points) to 91 s (40 atoms, 16 k-points, bands at 20 k-points) on 16 vCPUs (AMD EPYC), summing to 5.7 min.", "r²SCAN+rVV10 single point with band energies, 2 runs (8 atoms, bands at 1 k-point): 11 s (75 k-points) and 12 s (100 k-points) on 4 vCPUs (AMD EPYC).", "HSE06 single point with band energies (8 atoms, 75 k-points, bands at 1 k-point): 39 s on 16 vCPUs (AMD EPYC).", "HSE06 single point, 4 runs (24 atoms, 9 k-points, cell with vacuum): 7.4 to 9.8 min each on 16 vCPUs (AMD EPYC), summing to 35 min.", "Together these used 20 vCPU-hours.", "These runs were for 5 cuts of its faces together."]}}